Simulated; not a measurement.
{"material": "TaV₂ on α-Ga₂O₃(0001)", "family": "contacts to zinc oxide and gallium oxide", "design": {"semiconductor": "alpha-Ga2O3", "face": "(0001)", "contact": "TaV2"}, "name": "TaV₂ on α-Ga₂O₃(0001)", "semiconductor": "alpha-Ga2O3", "semiconductor_face": "(0001)", "contact": "TaV2", "contact_structure": "relaxed from COD 1527465", "contact_space_group": "Fd-3m", "spin": "none, so any magnetic order is left out", "terminating_element": null, "segregated_element": null, "method": "Periodic cells of alternating semiconductor and contact, each with two interfaces and its own orientation of the contact, which takes the strain. The learned potential PET-MAD chose each cell's endings and arrangement. Our DFT code then relaxed all but the semiconductor's middle in r²SCAN (PAW, 480 eV). A barrier joins r²SCAN's Fermi level to the bulk's HSE06 band edges through the electrostatic potential in that middle, with spin–orbit coupling in the valence edge. It and the interface energy are means of the cell's two interfaces. The interface energy is against the bulk semiconductor and the strained contact, whose strain energy is the learned potential's, at the chemical potentials given, which are in the middle of any range that is left free, and against the pure element for any added atoms. That with no reservoir has each cell at the potentials that favour it least, of those that the two crystals allow. A relaxation has settled once its forces are under 0.12 eV/Å and the next step promises under 0.03 eV, or once they are under 0.35 eV/Å and two steps have gained under 0.03 eV.", "check_against_measurements": {"summary": "This method failed its comparison with measurements on such contacts. Against published electron barriers of 28 contacts on ZnO and β-Ga₂O₃, it was 0.57 eV off (root mean square), and 0.28 eV too low on average. The difference between two contacts was 0.75 eV off, which is worse than the 0.25 eV of predicting none, as it makes barriers vary with the metal far more than measured ones do. Compounds and interface energies are unchecked. That comparison came before the search was made to favour stoichiometric faces, and a rerun of most of its cases was still worse than predicting none. The calculated gaps of ZnO and β-Ga₂O₃ are only 2.50 and 4.19 eV, against a measured 3.35 (as quoted in Allen's thesis, University of Canterbury, 2008) and 4.88 (as quoted by Mock et al., Physical Review B 96, 245205, 2017), so hole barriers are probably too low. So these values are this method's, and aren't known to be a real contact's.", "properties": {}}, "notes": ["every interface is clean and at 0 K; the search lets the outer 3 to 4 Å of each crystal mix, which for a reactive metal can take up most or all of the contact, as that may be only 11 Å thick", "the search is short and can miss the lowest arrangement, and the barriers have no image lowering or band bending", "the k-mesh is shifted to leave out the zone's centre, so states at a band's very edge aren't sampled; a negative barrier means that the Fermi level lies in the band, and its size is rough", "VASP supplied the band edges' small steps from the k-mesh to the true extrema, and the spin–orbit shift", "in choosing the cells, any more or less O than a stoichiometric face has was priced at whichever end of the semiconductor's range of chemical potentials favours it least"], "caution": "Some of these results are doubtful; see the notes after them.", "electron_barrier_eV": 0.23, "hole_barrier_eV": 4.39, "hse06_band_gap_eV": 4.62, "interface_energy_J_per_m2": -2.38, "interface_energy_with_no_reservoir_J_per_m2": 0.09, "values_are": "means over the cells", "cells_without_a_result": 0, "barrier_standard_error_eV": 0.76, "barrier_standard_error_is": "from the difference between a cell's two interfaces", "chemical_potentials_against_the_elements_eV": {"Ga": -2.59, "O": -1.72, "Ta": -0.18, "V": -0.09}, "cells": [{"contact_face": "(111)", "contact_strains_percent": [-0.7, -0.7], "area_angstrom2": 43.0, "formula": "Ga38O66Ta16V33", "electron_barrier_eV": 0.51, "hole_barrier_eV": 4.11, "interface_energy_J_per_m2": -2.87, "rough_electron_barriers_at_the_semiconductors_upper_and_lower_faces_from_the_field_in_its_middle_eV": [2.02, -1.0], "k_mesh": [6, 4, 1], "largest_force_eV_per_angstrom": 0.275, "relaxation_settled": true, "thickest_mixed_layer_angstrom": 0.9, "contact_atoms": 49, "contact_atoms_over_3.6_angstrom_from_the_semiconductors": 29, "structure_from_the_learned_potential": {"lattice_angstrom": [[4.984, 0.0, 0.0], [0.0, 8.633, 0.0], [2.409, 1.539, 40.07]], "species": ["V", "V", "V", "V", "V", "V", "Ta", "Ta", "V", "Ta", "V", "Ta", "O", "O", "O", "O", "O", "O", "V", "Ga", "Ga", "Ga", "O", "O", "O", "O", "O", "O", "Ga", "Ga", "Ga", "Ga", "O", "O", "O", "O", "O", "O", "Ga", "Ga", "Ga", "Ga", "O", "O", "O", "O", "O", "O", "Ga", "Ga", "Ga", "Ga", "O", "O", "O", "O", "O", "O", "Ga", "Ga", "Ga", "Ga", "O", "O", "O", "O", "O", "O", "Ga", "Ga", "Ga", "Ga", "O", "O", "O", "O", "O", "O", "Ga", "Ga", "Ga", "Ga", "O", "O", "O", "O", "O", "O", "Ga", "Ga", "Ga", "Ga", "O", "O", "O", "O", "O", "O", "Ga", "Ga", "Ga", "Ga", "O", "O", "O", "O", "O", "O", "Ga", "Ga", "Ga", "O", "O", "O", "O", "O", "O", "V", "V", "V", "V", "V", "V", "Ta", "Ta", "V", "V", "Ta", "Ta", "V", "V", "V", "V", "V", "V", "Ta", "Ta", "V", "V", "Ta", "Ta", "V", "V", "V", "V", "V", "V", "Ta", "Ta", "V", "V", "Ta", "Ta"], "cartesian_positions_angstrom": [[1.284, 8.21, -14.948], [3.734, 8.174, -14.947], [4.975, 1.753, -14.884], [2.512, 6.012, -14.869], [3.755, 3.854, -14.86], [1.251, 3.852, -14.818], [0.052, 6.047, -13.508], [2.488, 1.702, -13.256], [2.45, 7.402, -12.734], [4.966, 0.223, -12.63], [0.017, 3.222, -12.6], [2.528, 4.574, -12.369], [0.633, 7.177, -11.694], [3.176, 0.265, -11.624], [3.325, 2.851, -11.48], [0.926, 1.639, -11.5], [3.01, 6.204, -11.152], [0.885, 4.093, -11.02], [4.869, 5.685, -10.754], [2.51, 1.462, -10.304], [0.066, 2.938, -9.688], [2.486, 7.07, -9.548], [1.72, 0.069, -9.142], [4.11, 4.446, -9.108], [4.087, 1.435, -9.12], [4.28, 7.096, -9.076], [1.438, 5.668, -9.0], [1.776, 2.663, -8.925], [0.007, 8.63, -8.175], [2.482, 4.303, -8.119], [4.978, 5.759, -7.634], [2.475, 1.454, -7.442], [3.45, 8.615, -6.831], [3.247, 5.644, -6.81], [0.767, 7.33, -6.807], [0.957, 4.295, -6.792], [0.721, 1.302, -6.783], [3.272, 3.014, -6.763], [0.002, 2.888, -5.877], [2.485, 7.183, -5.903], [4.99, -0.011, -5.306], [2.49, 4.322, -5.294], [1.748, 8.512, -4.541], [4.216, 1.56, -4.54], [1.518, 2.867, -4.535], [4.229, 4.197, -4.524], [1.724, 5.887, -4.537], [4.006, 7.183, -4.546], [2.492, 1.439, -3.657], [0.0, 5.755, -3.657], [0.0, 2.878, -3.064], [2.492, 7.194, -3.064], [0.757, 4.445, -2.24], [3.249, 2.75, -2.24], [0.979, 1.439, -2.24], [3.249, 0.128, -2.24], [0.757, 7.066, -2.24], [3.471, 5.755, -2.24], [2.492, 4.316, -1.417], [0.0, 0.0, -1.417], [2.492, 1.439, -0.823], [0.0, 5.755, -0.823], [4.228, 1.311, 0.0], [1.736, 3.006, 0.0], [4.005, 4.316, 0.0], [1.736, 5.627, 0.0], [4.228, 7.322, 0.0], [1.513, 8.633, 0.0], [0.0, 2.878, 0.823], [2.492, 7.194, 0.823], [2.492, 4.316, 1.417], [4.984, 8.633, 1.417], [3.249, 5.884, 2.24], [0.757, 4.188, 2.24], [3.471, 2.878, 2.24], [0.757, 1.567, 2.24], [3.249, 8.505, 2.24], [0.979, 7.194, 2.24], [0.0, 5.755, 3.064], [2.492, 1.439, 3.064], [0.0, 2.878, 3.657], [2.492, 7.194, 3.657], [1.741, 2.761, 4.512], [4.235, 4.433, 4.522], [1.508, 5.759, 4.498], [4.217, 7.054, 4.488], [1.734, 0.135, 4.479], [4.014, 1.441, 4.504], [2.494, 4.346, 5.318], [4.983, 8.605, 5.28], [-0.006, 5.783, 5.923], [2.5, 1.414, 5.869], [0.794, 7.328, 6.71], [0.766, 1.339, 6.711], [0.976, 4.316, 6.769], [3.466, 0.019, 6.749], [3.263, 5.616, 6.785], [3.21, 3.003, 6.793], [4.967, 2.88, 7.375], [2.497, 7.177, 7.754], [4.992, 0.028, 8.048], [2.517, 4.306, 8.205], [1.634, 8.516, 8.93], [1.756, 5.81, 8.977], [4.037, 7.339, 8.966], [4.254, 1.647, 9.001], [4.262, 4.34, 9.125], [1.645, 2.823, 9.156], [2.566, 1.218, 9.675], [0.09, 6.033, 9.655], [5.022, 2.974, 10.195], [3.026, 0.262, 11.373], [0.535, 7.11, 11.403], [0.62, 4.318, 11.514], [3.259, 2.943, 11.562], [0.615, 1.653, 11.525], [3.076, 5.818, 11.582], [1.348, 0.029, 12.425], [3.88, 7.295, 12.461], [3.896, 4.478, 12.605], [1.398, 5.783, 12.615], [3.912, 1.442, 12.678], [1.602, 2.932, 12.712], [2.44, 7.585, 14.615], [4.896, 3.246, 14.72], [4.952, 0.361, 14.674], [2.407, 4.694, 14.73], [4.914, 6.137, 15.297], [2.423, 1.805, 15.358], [4.922, 1.784, 16.97], [2.432, 6.118, 16.942], [3.693, 8.301, 16.942], [1.191, 3.995, 16.968], [1.165, 8.283, 16.92], [3.644, 3.979, 16.957], [2.426, 1.809, 18.477], [4.918, 6.134, 18.467], [2.424, 7.567, 18.996], [4.915, 3.255, 19.013], [4.918, 0.372, 19.505], [2.424, 4.695, 19.512], [2.423, 0.375, 21.051], [4.913, 4.694, 21.065], [1.177, 6.846, 21.056], [3.668, 2.536, 21.062], [3.671, 6.845, 21.057], [1.178, 2.535, 21.064], [4.918, 0.374, 22.594], [2.421, 4.693, 22.614], [4.908, 6.12, 23.134], [2.424, 1.825, 23.108], [2.429, 7.558, 23.607], [4.907, 3.267, 23.662]]}, "structure_relaxed_in_r2scan": {"lattice_angstrom": [[4.984, 0.0, 0.0], [0.0, 8.633, 0.0], [2.416, 1.481, 40.021]], "species": ["V", "V", "V", "V", "V", "V", "Ta", "Ta", "V", "Ta", "V", "Ta", "O", "O", "O", "O", "O", "O", "V", "Ga", "Ga", "Ga", "O", "O", "O", "O", "O", "O", "Ga", "Ga", "Ga", "Ga", "O", "O", "O", "O", "O", "O", "Ga", "Ga", "Ga", "Ga", "O", "O", "O", "O", "O", "O", "Ga", "Ga", "Ga", "Ga", "O", "O", "O", "O", "O", "O", "Ga", "Ga", "Ga", "Ga", "O", "O", "O", "O", "O", "O", "Ga", "Ga", "Ga", "Ga", "O", "O", "O", "O", "O", "O", "Ga", "Ga", "Ga", "Ga", "O", "O", "O", "O", "O", "O", "Ga", "Ga", "Ga", "Ga", "O", "O", "O", "O", "O", "O", "Ga", "Ga", "Ga", "Ga", "O", "O", "O", "O", "O", "O", "Ga", "Ga", "Ga", "O", "O", "O", "O", "O", "O", "V", "V", "V", "V", "V", "V", "Ta", "Ta", "V", "V", "Ta", "Ta", "V", "V", "V", "V", "V", "V", "Ta", "Ta", "V", "V", "Ta", "Ta", "V", "V", "V", "V", "V", "V", "Ta", "Ta", "V", "V", "Ta", "Ta"], "cartesian_positions_angstrom": [[1.292, 8.257, -14.907], [3.729, 8.221, -14.897], [4.991, 1.767, -14.836], [2.522, 6.044, -14.835], [3.768, 3.903, -14.826], [1.247, 3.902, -14.793], [0.053, 6.11, -13.463], [2.535, 1.735, -13.315], [2.452, 7.466, -12.72], [4.99, 0.265, -12.598], [-0.003, 3.282, -12.594], [2.541, 4.62, -12.376], [0.625, 7.236, -11.632], [3.152, 0.332, -11.606], [3.313, 2.902, -11.423], [0.768, 1.669, -11.238], [3.006, 6.25, -11.117], [0.874, 4.146, -11.024], [4.859, 5.708, -10.727], [2.468, 1.504, -10.308], [0.031, 2.875, -9.779], [2.481, 7.099, -9.536], [1.723, 0.083, -9.057], [4.136, 4.418, -9.07], [4.005, 1.439, -9.001], [4.267, 7.094, -9.008], [1.461, 5.695, -8.942], [1.733, 2.687, -8.896], [0.0, 8.633, -8.152], [2.483, 4.289, -8.134], [4.976, 5.74, -7.637], [2.497, 1.446, -7.491], [3.455, 8.619, -6.759], [3.254, 5.627, -6.765], [0.758, 7.316, -6.755], [0.965, 4.302, -6.744], [0.746, 1.291, -6.743], [3.26, 3.004, -6.716], [0.007, 2.878, -5.887], [2.484, 7.176, -5.9], [4.988, -0.015, -5.31], [2.494, 4.316, -5.308], [1.74, 8.502, -4.499], [4.227, 1.558, -4.503], [1.515, 2.872, -4.5], [4.227, 4.188, -4.49], [1.735, 5.881, -4.502], [4.004, 7.187, -4.504], [2.492, 1.439, -3.657], [0.0, 5.755, -3.657], [0.0, 2.878, -3.064], [2.492, 7.194, -3.064], [0.757, 4.445, -2.24], [3.249, 2.75, -2.24], [0.979, 1.439, -2.24], [3.249, 0.128, -2.24], [0.757, 7.066, -2.24], [3.471, 5.755, -2.24], [2.492, 4.316, -1.417], [0.0, 0.0, -1.417], [2.492, 1.439, -0.823], [0.0, 5.755, -0.823], [4.228, 1.311, 0.0], [1.736, 3.006, 0.0], [4.005, 4.316, 0.0], [1.736, 5.627, 0.0], [4.228, 7.322, 0.0], [1.513, 8.633, 0.0], [0.0, 2.878, 0.823], [2.492, 7.194, 0.823], [2.492, 4.316, 1.417], [4.984, 8.633, 1.417], [3.249, 5.884, 2.24], [0.757, 4.188, 2.24], [3.471, 2.878, 2.24], [0.757, 1.567, 2.24], [3.249, 8.505, 2.24], [0.979, 7.194, 2.24], [0.0, 5.755, 3.064], [2.492, 1.439, 3.064], [0.0, 2.878, 3.657], [2.492, 7.194, 3.657], [1.747, 2.765, 4.472], [4.224, 4.443, 4.474], [1.508, 5.757, 4.458], [4.223, 7.064, 4.454], [1.73, 0.143, 4.448], [4.005, 1.441, 4.464], [2.493, 4.351, 5.322], [4.98, 8.618, 5.29], [-0.011, 5.791, 5.93], [2.492, 1.434, 5.887], [0.787, 7.347, 6.668], [0.738, 1.362, 6.668], [0.966, 4.314, 6.706], [3.462, 0.02, 6.706], [3.244, 5.634, 6.734], [3.226, 3.02, 6.755], [4.98, 2.901, 7.449], [2.478, 7.198, 7.755], [4.964, 0.049, 8.054], [2.498, 4.323, 8.186], [1.634, 8.569, 8.87], [1.707, 5.824, 8.912], [4.039, 7.311, 8.907], [4.197, 1.64, 8.972], [4.243, 4.332, 9.052], [1.55, 2.844, 9.054], [2.503, 1.265, 9.731], [0.071, 6.028, 9.692], [4.942, 2.97, 10.204], [3.032, 0.251, 11.341], [0.568, 7.073, 11.356], [0.619, 4.316, 11.457], [3.287, 2.887, 11.444], [0.68, 1.639, 11.452], [3.118, 5.801, 11.518], [1.391, -0.007, 12.412], [3.945, 7.196, 12.487], [3.905, 4.45, 12.582], [1.42, 5.742, 12.587], [3.97, 1.387, 12.636], [1.614, 2.903, 12.676], [2.467, 7.538, 14.562], [4.916, 3.192, 14.647], [4.964, 0.301, 14.604], [2.416, 4.66, 14.652], [4.922, 6.073, 15.271], [2.44, 1.739, 15.298], [4.937, 1.754, 16.912], [2.444, 6.092, 16.894], [3.717, 8.252, 16.894], [1.212, 3.94, 16.915], [1.19, 8.247, 16.876], [3.661, 3.938, 16.913], [2.436, 1.774, 18.438], [4.929, 6.092, 18.431], [2.438, 7.539, 18.967], [4.923, 3.226, 18.984], [4.932, 0.34, 19.474], [2.435, 4.662, 19.483], [2.437, 0.346, 21.018], [4.925, 4.665, 21.046], [1.189, 6.816, 21.029], [3.683, 2.507, 21.032], [3.684, 6.819, 21.026], [1.188, 2.508, 21.036], [4.929, 0.342, 22.572], [2.434, 4.67, 22.602], [4.92, 6.095, 23.12], [2.436, 1.786, 23.079], [2.444, 7.537, 23.6], [4.923, 3.24, 23.648]]}}, {"contact_face": "(111)", "contact_strains_percent": [-0.7, -0.7], "area_angstrom2": 43.0, "formula": "Ga40O66Ta16V26", "electron_barrier_eV": -0.05, "hole_barrier_eV": 4.67, "interface_energy_J_per_m2": -1.89, "k_mesh": [6, 4, 1], "largest_force_eV_per_angstrom": 0.04, "relaxation_settled": true, "thickest_mixed_layer_angstrom": 0.0, "contact_atoms": 42, "contact_atoms_over_3.6_angstrom_from_the_semiconductors": 26, "structure_from_the_learned_potential": {"lattice_angstrom": [[4.984, 0.0, 0.0], [0.0, 8.633, 0.0], [0.01, -0.236, 38.328]], "species": ["V", "V", "V", "V", "V", "V", "Ta", "Ta", "V", "V", "Ta", "Ta", "O", "O", "O", "O", "O", "O", "Ga", "Ga", "Ga", "Ga", "O", "O", "O", "O", "O", "O", "Ga", "Ga", "Ga", "Ga", "O", "O", "O", "O", "O", "O", "Ga", "Ga", "Ga", "Ga", "O", "O", "O", "O", "O", "O", "Ga", "Ga", "Ga", "Ga", "O", "O", "O", "O", "O", "O", "Ga", "Ga", "Ga", "Ga", "O", "O", "O", "O", "O", "O", "Ga", "Ga", "Ga", "Ga", "O", "O", "O", "O", "O", "O", "Ga", "Ga", "Ga", "Ga", "O", "O", "O", "O", "O", "O", "Ga", "Ga", "Ga", "Ga", "O", "O", "O", "O", "O", "O", "Ga", "Ga", "Ga", "Ga", "O", "O", "O", "O", "O", "O", "Ga", "Ga", "Ga", "Ga", "O", "O", "O", "O", "O", "O", "Ta", "Ta", "V", "V", "Ta", "Ta", "V", "V", "V", "V", "V", "V", "Ta", "Ta", "V", "V", "Ta", "Ta", "V", "V", "V", "V", "V", "V", "Ta", "Ta", "V", "V", "Ta", "Ta"], "cartesian_positions_angstrom": [[0.12, 8.047, -15.063], [2.612, 3.731, -15.063], [0.082, 3.72, -15.023], [2.574, 8.036, -15.023], [1.361, 1.539, -15.008], [3.853, 5.855, -15.008], [3.838, 1.611, -13.594], [1.346, 5.928, -13.594], [1.283, 0.093, -12.729], [3.775, 4.41, -12.729], [1.372, 3.032, -12.726], [3.865, 7.348, -12.726], [3.217, 2.598, -11.772], [0.725, 6.915, -11.772], [2.866, 8.42, -11.274], [0.374, 4.104, -11.274], [3.338, 5.865, -11.29], [0.846, 1.549, -11.29], [2.52, 1.408, -10.333], [0.027, 5.725, -10.333], [0.064, 2.855, -9.818], [2.556, 7.172, -9.818], [1.552, 5.749, -9.104], [4.045, 1.433, -9.103], [1.79, 2.767, -9.044], [4.282, 7.083, -9.044], [1.754, 0.101, -8.974], [4.247, 4.418, -8.973], [2.516, 4.316, -8.141], [0.023, 8.632, -8.142], [2.487, 1.43, -7.508], [4.98, 5.747, -7.508], [0.997, 4.306, -6.787], [3.489, 8.622, -6.787], [3.233, 5.644, -6.785], [0.74, 1.326, -6.786], [3.262, 2.997, -6.774], [0.77, 7.314, -6.774], [-0.0, 2.88, -5.893], [2.492, 7.197, -5.893], [4.981, 0.0, -5.29], [2.489, 4.317, -5.291], [1.742, 8.514, -4.533], [4.219, 1.57, -4.523], [1.514, 2.87, -4.527], [4.235, 4.198, -4.534], [1.727, 5.886, -4.523], [4.006, 7.186, -4.527], [2.492, 1.439, -3.657], [0.0, 5.755, -3.657], [0.0, 2.878, -3.064], [2.492, 7.194, -3.064], [0.757, 4.445, -2.24], [3.249, 2.75, -2.24], [0.979, 1.439, -2.24], [3.249, 0.128, -2.24], [0.757, 7.066, -2.24], [3.471, 5.755, -2.24], [2.492, 4.316, -1.417], [0.0, 0.0, -1.417], [2.492, 1.439, -0.823], [0.0, 5.755, -0.823], [4.228, 1.311, 0.0], [1.736, 3.006, 0.0], [4.005, 4.316, 0.0], [1.736, 5.627, 0.0], [4.228, 7.322, 0.0], [1.513, 8.633, 0.0], [0.0, 2.878, 0.823], [2.492, 7.194, 0.823], [2.492, 4.316, 1.417], [4.984, 8.633, 1.417], [3.249, 5.884, 2.24], [0.757, 4.188, 2.24], [3.471, 2.878, 2.24], [0.757, 1.567, 2.24], [3.249, 8.505, 2.24], [0.979, 7.194, 2.24], [0.0, 5.755, 3.064], [2.492, 1.439, 3.064], [0.0, 2.878, 3.657], [2.492, 7.194, 3.657], [1.728, 2.747, 4.524], [4.234, 4.436, 4.534], [1.515, 5.763, 4.528], [4.221, 7.064, 4.524], [1.743, 0.119, 4.534], [4.008, 1.446, 4.528], [2.49, 4.316, 5.291], [4.982, 8.632, 5.292], [0.001, 5.753, 5.892], [2.493, 1.437, 5.893], [3.264, 5.635, 6.774], [0.771, 1.32, 6.775], [3.234, 2.992, 6.786], [0.743, 7.308, 6.785], [0.997, 4.325, 6.786], [3.489, 0.009, 6.786], [2.489, 7.202, 7.508], [4.98, 2.886, 7.509], [2.515, 4.318, 8.142], [0.024, 0.0, 8.141], [1.755, 8.532, 8.975], [4.246, 4.216, 8.976], [1.788, 5.868, 9.043], [4.281, 1.55, 9.042], [1.554, 2.881, 9.1], [4.045, 7.198, 9.101], [0.063, 5.778, 9.823], [2.556, 1.461, 9.823], [2.52, 7.223, 10.33], [0.028, 2.906, 10.33], [0.385, 4.523, 11.274], [2.877, 0.206, 11.274], [3.341, 2.76, 11.292], [0.849, 7.077, 11.292], [3.223, 6.032, 11.764], [0.731, 1.716, 11.764], [1.386, 5.593, 12.729], [3.878, 1.277, 12.729], [3.79, 4.223, 12.732], [1.298, 8.539, 12.732], [3.851, 7.017, 13.584], [1.359, 2.701, 13.584], [1.375, 7.083, 15.011], [3.867, 2.766, 15.011], [0.097, 4.905, 15.025], [2.589, 0.588, 15.025], [0.134, 0.577, 15.061], [2.626, 4.893, 15.061], [3.856, 7.071, 16.598], [1.364, 2.755, 16.598], [3.851, 1.317, 17.108], [1.358, 5.633, 17.108], [1.363, 8.51, 17.611], [3.855, 4.193, 17.611], [2.606, 2.034, 19.163], [0.114, 6.351, 19.163], [3.85, 8.509, 19.163], [1.358, 4.193, 19.163], [0.114, 2.035, 19.163], [2.606, 6.352, 19.163], [1.361, 8.511, 20.712], [3.853, 4.195, 20.712], [1.355, 2.753, 21.218], [3.847, 7.069, 21.218], [3.853, 1.317, 21.724], [1.361, 5.634, 21.725]]}, "structure_relaxed_in_r2scan": {"lattice_angstrom": [[4.984, 0.0, 0.0], [0.0, 8.633, 0.0], [-0.026, -0.246, 38.297]], "species": ["V", "V", "V", "V", "V", "V", "Ta", "Ta", "V", "V", "Ta", "Ta", "O", "O", "O", "O", "O", "O", "Ga", "Ga", "Ga", "Ga", "O", "O", "O", "O", "O", "O", "Ga", "Ga", "Ga", "Ga", "O", "O", "O", "O", "O", "O", "Ga", "Ga", "Ga", "Ga", "O", "O", "O", "O", "O", "O", "Ga", "Ga", "Ga", "Ga", "O", "O", "O", "O", "O", "O", "Ga", "Ga", "Ga", "Ga", "O", "O", "O", "O", "O", "O", "Ga", "Ga", "Ga", "Ga", "O", "O", "O", "O", "O", "O", "Ga", "Ga", "Ga", "Ga", "O", "O", "O", "O", "O", "O", "Ga", "Ga", "Ga", "Ga", "O", "O", "O", "O", "O", "O", "Ga", "Ga", "Ga", "Ga", "O", "O", "O", "O", "O", "O", "Ga", "Ga", "Ga", "Ga", "O", "O", "O", "O", "O", "O", "Ta", "Ta", "V", "V", "Ta", "Ta", "V", "V", "V", "V", "V", "V", "Ta", "Ta", "V", "V", "Ta", "Ta", "V", "V", "V", "V", "V", "V", "Ta", "Ta", "V", "V", "Ta", "Ta"], "cartesian_positions_angstrom": [[0.174, 8.046, -15.022], [2.666, 3.73, -15.022], [0.151, 3.724, -15.0], [2.643, 8.04, -15.0], [1.404, 1.541, -14.984], [3.896, 5.858, -14.984], [3.883, 1.61, -13.588], [1.391, 5.927, -13.588], [1.341, 0.062, -12.718], [3.833, 4.379, -12.718], [1.42, 3.032, -12.711], [3.913, 7.348, -12.711], [3.224, 2.669, -11.657], [0.732, 6.985, -11.657], [2.903, 8.45, -11.237], [0.411, 4.134, -11.237], [3.327, 5.888, -11.237], [0.835, 1.572, -11.237], [2.508, 1.416, -10.32], [0.016, 5.732, -10.32], [0.038, 2.836, -9.87], [2.53, 7.153, -9.87], [1.521, 5.763, -9.024], [4.013, 1.446, -9.024], [1.75, 2.758, -8.98], [4.243, 7.076, -8.98], [1.74, 0.089, -8.928], [4.231, 4.406, -8.929], [2.498, 4.313, -8.159], [0.006, 8.63, -8.16], [2.478, 1.43, -7.534], [4.97, 5.747, -7.534], [0.984, 4.319, -6.732], [3.476, 8.635, -6.733], [3.234, 5.631, -6.732], [0.742, 1.314, -6.731], [3.24, 2.992, -6.719], [0.748, 7.309, -6.719], [-0.007, 2.88, -5.905], [2.485, 7.197, -5.905], [4.978, -0.001, -5.311], [2.486, 4.316, -5.311], [1.733, 8.507, -4.489], [4.226, 1.566, -4.481], [1.509, 2.877, -4.483], [4.225, 4.19, -4.489], [1.734, 5.883, -4.481], [4.001, 7.194, -4.484], [2.492, 1.439, -3.657], [0.0, 5.755, -3.657], [0.0, 2.878, -3.064], [2.492, 7.194, -3.064], [0.757, 4.445, -2.24], [3.249, 2.75, -2.24], [0.979, 1.439, -2.24], [3.249, 0.128, -2.24], [0.757, 7.066, -2.24], [3.471, 5.755, -2.24], [2.492, 4.316, -1.417], [0.0, 0.0, -1.417], [2.492, 1.439, -0.823], [0.0, 5.755, -0.823], [4.228, 1.311, 0.0], [1.736, 3.006, 0.0], [4.005, 4.316, 0.0], [1.736, 5.627, 0.0], [4.228, 7.322, 0.0], [1.513, 8.633, 0.0], [0.0, 2.878, 0.823], [2.492, 7.194, 0.823], [2.492, 4.316, 1.417], [4.984, 8.633, 1.417], [3.249, 5.884, 2.24], [0.757, 4.188, 2.24], [3.471, 2.878, 2.24], [0.757, 1.567, 2.24], [3.249, 8.505, 2.24], [0.979, 7.194, 2.24], [0.0, 5.755, 3.064], [2.492, 1.439, 3.064], [0.0, 2.878, 3.657], [2.492, 7.194, 3.657], [1.734, 2.75, 4.481], [4.225, 4.443, 4.489], [1.508, 5.755, 4.483], [4.226, 7.067, 4.48], [1.733, 0.126, 4.489], [4.0, 1.439, 4.483], [2.486, 4.317, 5.312], [4.978, 8.634, 5.312], [-0.008, 5.753, 5.906], [2.484, 1.436, 5.905], [3.239, 5.64, 6.72], [0.747, 1.323, 6.72], [3.233, 3.002, 6.733], [0.741, 7.318, 6.734], [0.982, 4.314, 6.734], [3.474, -0.003, 6.734], [2.476, 7.202, 7.537], [4.968, 2.885, 7.537], [2.495, 4.319, 8.161], [0.003, 0.002, 8.162], [1.736, 8.542, 8.931], [4.228, 4.226, 8.931], [1.748, 5.872, 8.983], [4.24, 1.556, 8.983], [1.517, 2.87, 9.028], [4.01, 7.186, 9.028], [0.034, 5.795, 9.872], [2.526, 1.479, 9.872], [2.503, 7.216, 10.325], [0.011, 2.899, 10.325], [0.402, 4.499, 11.241], [2.894, 0.182, 11.241], [3.32, 2.744, 11.239], [0.827, 7.06, 11.239], [3.213, 5.963, 11.664], [0.721, 1.646, 11.664], [1.409, 5.601, 12.716], [3.901, 1.285, 12.716], [3.821, 4.253, 12.723], [1.329, 8.569, 12.723], [3.869, 7.022, 13.595], [1.377, 2.705, 13.595], [1.39, 7.09, 14.99], [3.882, 2.774, 14.99], [0.137, 4.908, 15.006], [2.629, 0.591, 15.006], [0.16, 0.585, 15.027], [2.652, 4.902, 15.027], [3.885, 7.066, 16.554], [1.393, 2.75, 16.554], [3.885, 1.313, 17.09], [1.392, 5.629, 17.09], [1.397, 8.506, 17.592], [3.889, 4.189, 17.592], [2.642, 2.033, 19.153], [0.15, 6.35, 19.153], [3.884, 8.509, 19.152], [1.392, 4.192, 19.152], [0.15, 2.035, 19.151], [2.642, 6.351, 19.151], [1.391, 8.512, 20.711], [3.884, 4.195, 20.711], [1.385, 2.756, 21.213], [3.877, 7.072, 21.213], [3.876, 1.319, 21.75], [1.384, 5.635, 21.75]]}}], "notes_on_the_results": {"notes": ["in cell 1 one or more of the contact's atoms have at least four O neighbours, as in their oxide, which the mixed layer's thickness can miss; the barrier is that of this reacted interface", "in cells 1 and 2 the two interfaces together hold much more O than the semiconductor's formula gives, as the search could add and remove atoms; a real contact with less O to draw on could have another barrier", "at electron barriers under 0.27 eV the Fermi level is inside r²SCAN's own conduction band, whose electrons may hold the barrier up", "a negative interface energy may mean that the two crystals gain by reacting, or may come from where a free chemical potential was put in its range. The barrier is that of the arrangements found, and another search could give a different one", "the search could add or remove atoms at the chemical potentials given, as if from a reservoir, and the interface energy includes what that gained; had the two crystals been their only source, with pure elements left over, the same cells would give 0.09 J/m², or less if those elements reacted in turn"]}, "run_times": ["structure search with the learned potential PET-MAD, 2 runs (148 to 153 atoms): 818 to 834 s each on 16 vCPUs (AMD EPYC).", "r²SCAN relaxation in our DFT code, 2 runs (148 to 153 atoms): 352 to 504 s each on 16 vCPUs (Intel Xeon).", "r²SCAN single point in our DFT code (153 atoms): 699 s on 16 vCPUs (AMD EPYC).", "r²SCAN single point in our DFT code (148 atoms): 176 s on 16 vCPUs (AMD EPYC)."]}